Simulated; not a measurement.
{"formula": "Zr2Co2Al", "space_group": "P4/mbm", "property": "electric field gradients and quadrupole couplings", "method": {"name": "r²SCAN", "program": "dft", "known_error": "In our tests on 74 crystals, none a known magnet or with a U, 83 quadrupole couplings lay typically 10% from the measured ones, but small ones can be far off, and in four salts with nearly degenerate d orbitals Fe's Mössbauer splittings were mostly 1.6 to 3 times too large."}, "notes": ["The gradients are for atoms at rest. Vzz is the tensor's principal value of largest size. A coupling is the size of eQVzz/h, for the isotope's tabulated quadrupole moment Q (Stone, IAEA, INDC(NDS)-0833, 2021).", "The gradients are those of the magnetic state, whose order, uneven filling of the orbitals or slight distortion can give a site a gradient or an asymmetry that the structure's symmetry forbids. Where it makes a site's atoms differ, the largest is given. An NQR line leaves out the hyperfine field of that order, which would split it.", "The remaining notes are on the crystal's structure and ground state.", "r²SCAN puts the magnetic metals Cr, Fe and Co too low in energy beside many of their compounds, so one that has been made can seem unstable, most of all where that element is among its competing phases.", "r²SCAN can give a metal moments that are too large, or that the real one lacks, and can choose the wrong order."], "caution": "Some of these results are doubtful; see the notes after them.", "values": {"sites": {"Zr": {"Vzz_1e21_V_per_m2": 6.34, "asymmetry": 0.18, "isotope": "91Zr", "quadrupole_coupling_size_MHz": 27.0, "highest_NQR_line_MHz": 8.04}, "Co": {"Vzz_1e21_V_per_m2": 3.51, "asymmetry": 1.0, "isotope": "59Co", "quadrupole_coupling_size_MHz": 35.7, "highest_NQR_line_MHz": 6.82}, "Al": {"Vzz_1e21_V_per_m2": 1.93, "asymmetry": 0.0, "Vzz_axis": "along c", "isotope": "27Al", "quadrupole_coupling_size_MHz": 6.83, "highest_NQR_line_MHz": 2.05}}}, "structure": {"cell": {"a": 7.031, "c": 3.324}, "sites": [["Zr", "4g", 0.1792, 0.6792, 0], ["Co", "4h", 0.3808, 0.8808, 0.5], ["Al", "2b", 0, 0, 0.5]], "relaxed_in": "r²SCAN", "starting_structure": "a calculated one from the Alexandria database"}, "ground_state": {"method": "r²SCAN", "program": "dft", "energy_above_hull_meV_per_atom": 81, "magnetic_order": "antiferromagnetic"}, "notes_on_the_results": {"notes": ["By Löwdin's projections, Al's p orbital along the axis of Vzz holds 0.76 electrons, and the two across it 0.92 each on average. These counts move charge from anions to cations, so they compare only between sites with like neighbours, and to about 0.03 electron. In our tests an imbalance of under 0.2 electron followed the gradient poorly.", "At Zr and Co, a coarser mesh of k-points may change the gradient by up to a quarter, or by 0.04 × 10²¹ V/m² where it is small.", "Where the asymmetry is near 1, Vzz's sign and axis say little.", "The remaining notes are on the crystal's structure and ground state.", "Another structure of this formula, one from OQMD in space group Immm, lies 14 meV per atom below the crystal."]}, "run_times": {"this_property": ["r²SCAN single point with electric field gradients, 2 runs (10 atoms, spin-polarised): 79 s (1,176 k-points) and 1.8 min (2,430 k-points) on 16 vCPUs (Intel Xeon).", "r²SCAN single point (10 atoms, 500 k-points, spin-polarised): 37 s on 16 vCPUs (Intel Xeon).", "Together these used 60 vCPU-minutes."]}}